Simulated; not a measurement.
{"formula": "TlCdVBr6", "space_group": "C2", "property": "altermagnetism and spin splitting", "method": {"name": "r²SCAN+U+rVV10 (U = 1 eV on V)", "program": "dft", "known_error": "Its classing of a given order agreed with a second analysis for all 137 antiferromagnets in our tests, so it is as sure as the calculated order and structure."}, "notes": ["The values leave out spin–orbit coupling.", "The remaining notes are on the crystal's structure and ground state.", "In our tests on five chlorides and bromides, the gap in r²SCAN with a U was up to 1.5 eV too narrow.", "r²SCAN+U+rVV10 can choose the wrong magnetic order, or give one to a crystal that really has none.", "With a U, an order of the d orbitals can distort a crystal far more than it really does."], "caution": "The crystal's structure or ground state is in some doubt; see the notes after the results.", "values": {"is_altermagnet": false, "largest_spin_moment_within_a_sphere_μB": 1.86}, "structure": {"cell": {"a": 6.933, "b": 11.998, "c": 6.909, "beta": 90.75}, "sites": [["Tl", "2a", 0, 0, 0], ["Cd", "2b", 0, 0.3322, 0.5], ["V", "2b", 0, 0.6676, 0.5], ["Br", "4c", 0.1212, 0.5101, 0.7225], ["Br", "4c", 0.1705, 0.806, 0.7207], ["Br", "4c", 0.2021, 0.179, 0.718]], "relaxed_in": "r²SCAN+U+rVV10 (U = 1 eV on V)", "starting_structure": "a calculated one from the Alexandria database"}, "ground_state": {"method": "r²SCAN+U+rVV10", "program": "dft", "energy_above_hull_meV_per_atom": 50, "magnetic_order": "antiferromagnetic"}, "notes_on_the_results": {"notes": ["In the calculated order, spins are opposed in all of the V–V pairs at 6.91 Å and in 2/3 at 6.93 Å. The real crystal's pattern can be another.", "It isn't an altermagnet, since a translation takes one spin's atoms to the other's, which makes the two spins' bands the same at every k-point. None of the orders that were searched is one.", "The remaining notes are on the crystal's structure and ground state.", "The crystal's relaxation began in space group P312 with 9 atoms in the primitive cell, and didn't keep that symmetry."]}}